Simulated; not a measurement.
{"formula": "C16H19ClFN", "space_group": "P-1", "property": "spin–orbit splittings at the band edges", "method": {"name": "r²SCAN with spin–orbit coupling", "program": "dft", "known_error": "In our tests on 11 semiconductors with no atom heavier than tellurium, r²SCAN's split-off energies were typically 5% under the measured ones (in Carrier and Wei, arXiv:cond-mat/0403409), while its gaps are usually too narrow, and its spin splittings have had only one test against measurement (Sakano et al., arXiv:1205.3005)."}, "notes": ["The bands, and so the gap, were made self-consistent with spin–orbit coupling, with no atom moved.", "The crystal has an inversion, which with time reversal keeps every level twofold, so no band's spins are split.", "Coordinates of k are in the reciprocal axes of the conventional cell.", "The remaining notes are on the crystal's structure and ground state.", "In a crystal of molecules, the gap in r²SCAN+rVV10 was typically 35 to 45% narrower than by G₀W₀ in our tests."], "values": {"r²SCAN_gap_without_the_coupling_eV": 4.21, "r²SCAN_gap_with_the_coupling_eV": 4.21, "valence_top_at": "zone-boundary point k = (0.5, −0.5, 0.5)", "conduction_bottom_at": "zone-boundary point k = (0.5, 0, 0)", "valence_spin_splitting_meV": 0, "valence_spin_splitting_coefficient_α_eV_Å": 0, "conduction_spin_splitting_meV": 0, "conduction_spin_splitting_coefficient_α_eV_Å": 0}, "structure": {"cell": {"a": 6.679, "b": 9.887, "c": 11.835, "alpha": 111.94, "beta": 90.13, "gamma": 104.13}, "sites": [["C", "2i", 0.0131, 0.1487, 0.3885], ["C", "2i", 0.0419, 0.0739, 0.2668], ["C", "2i", 0.0818, 0.332, 0.9536], ["C", "2i", 0.1073, 0.2596, 0.0312], ["C", "2i", 0.1105, 0.232, 0.6135], ["C", "2i", 0.147, 0.1563, 0.4827], ["C", "2i", 0.2059, 0.0072, 0.239], ["C", "2i", 0.2124, 0.4547, 0.8085], ["C", "2i", 0.2367, 0.4908, 0.6125], ["C", "2i", 0.2366, 0.3623, 0.881], ["C", "2i", 0.2856, 0.2116, 0.0331], ["C", "2i", 0.31, 0.0879, 0.4536], ["C", "2i", 0.34, 0.014, 0.3321], ["C", "2i", 0.3854, 0.6455, 0.6681], ["C", "2i", 0.4166, 0.315, 0.8841], ["C", "2i", 0.4383, 0.2377, 0.9583], ["H", "2i", 0.0469, 0.7547, 0.3789], ["H", "2i", 0.0594, 0.6334, 0.0506], ["H", "2i", -0.0114, 0.2415, 0.0904], ["H", "2i", 0.0647, 0.9335, 0.8057], ["H", "2i", 0.1148, 0.7993, 0.5886], ["H", "2i", 0.0556, 0.4695, 0.8074], ["H", "2i", 0.0757, 0.4972, 0.6103], ["H", "2i", 0.1369, 0.1676, 0.6667], ["H", "2i", 0.2275, 0.9485, 0.1442], ["H", "2i", 0.2719, 0.4369, 0.5188], ["H", "2i", 0.3074, 0.1557, 0.0935], ["H", "2i", 0.3229, 0.5658, 0.8484], ["H", "2i", 0.4034, 0.6943, 0.5987], ["H", "2i", 0.415, 0.0951, 0.5269], ["H", "2i", 0.4095, 0.382, 0.6732], ["H", "2i", 0.4674, 0.9615, 0.3095], ["H", "2i", 0.4224, 0.7997, 0.0398], ["H", "2i", 0.4601, 0.6604, 0.1709], ["H", "2i", 0.4632, 0.3572, 0.299], ["N", "2i", 0.2534, 0.3886, 0.6771], ["Cl", "2i", 0.2938, 0.5946, 0.3499], ["F", "2i", 0.3065, 0.7426, 0.7679]], "relaxed_in": "r²SCAN+rVV10", "starting_structure": "a measured one from the Crystallography Open Database"}, "ground_state": {"method": "r²SCAN+rVV10", "program": "dft", "energy_above_hull_meV_per_atom": 161, "magnetic_order": "none"}, "notes_on_the_results": {"notes": ["Without the coupling, neither edge is a threefold level that lies clear of the other bands, so no split-off energy is given.", "The remaining notes are on the crystal's structure and ground state.", "Its volume ends 8% smaller than in the measured structure from which it began. The calculation leaves out thermal and zero-point expansion."]}, "run_times": {"this_property": ["r²SCAN single point, 2 runs (76 atoms): 19 s (18 k-points) and 48 s (72 k-points) on 16 vCPUs (Intel Xeon).", "r²SCAN single point with band energies, 3 runs (76 atoms, 18 k-points): from 7 s (bands at 15 k-points) to 49 s (bands at 70 k-points) on 16 vCPUs, summing to 99 s.", "r²SCAN+SOC single point with band energies (76 atoms, 18 k-points, with a search for the band edges over many further k-points): 39 s on 16 vCPUs (Intel Xeon).", "Together these used 55 vCPU-minutes."]}}